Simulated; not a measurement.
{"formula": "In3AlAs4", "space_group": "P-43m", "property": "a dopant's or impurity's charge states, levels and formation energy", "of": {"defect": "S on As's site"}, "series": ["Guests on As's site in In3AlAs4 (P-43m)", "S on As's site in different crystals"], "results": {"r²SCAN+rVV10": {"method": {"name": "r²SCAN+rVV10 supercell at one k-point, searched from several starting structures in PBEsol, corrected for its size, and set against HSE06's band edges, with the energies of the states that are stable or nearly so from a larger supercell of 96 atoms at four k-points", "program": "VASP 6.6.1 for the supercells and the alignment of the band edges, and our DFT code for the host's permittivities, gap in HSE06 and competing phases, with our own scripts for the search, the relaxations and the size correction", "known_error": "As it's run here, 16 levels of single donors were 0.12 eV from measured ones on average, or 39% of their mean depth. It gave no value for 4 more, which may be the harder ones. The tests of the method as it's run here weren't blind: the calculation, and our rules for which values count, were refined after results on those cases had been seen, though nothing was fitted to them. With earlier builds and no larger supercell, a blind test missed our pass mark on 20 donors, whose depths were 0.15 eV from measured ones on average (75% of the mean depth). Formation energies were checked only for 8 interstitial 3d metals in Si, and were 0.43 eV (16%) from measured ones on average, and mostly too low.", "formation_energies": "They are VASP's, all lowered by 0.04 eV, which is our DFT code's difference from it on single points at a charge of +1, each with its own elements. That is because VASP's PAW files here are lighter."}, "values": {"host_band_gap_in_HSE06_eV": 1.04, "stable_charges": [1, 0], "transition_levels": [{"charges": "+1/0", "rests_on": "a hydrogen-like model with r²SCAN's band mass", "above_valence_band_eV": 1.03, "below_conduction_band_eV": 0.01, "kind": "shallow donor"}], "formation_energy_with_fermi_level_at_valence_band_top_eV": {"+1": -0.24, "0": 0.79}, "formation_energy_with_fermi_level_in_mid_gap_eV": 0.28, "growth_for_these_energies": {"favours_the_defect": "most", "chemical_potentials_from_elements_at_0_K_eV": {"S": -1.77, "As": -0.72}, "in_equilibrium_with": ["the phases into which the crystal would decompose, in its place", "elemental In", "solid InAs from the Materials Project", "solid AlAs from the Materials Project", "solid Al₂S₃ from the Materials Project"]}}, "bader_charges": {"method": "Bader's partition of r²SCAN+rVV10's density in our DFT code, on VASP's structures and spins, in units of e. They are usually much smaller than formal charges.", "by_the_cell's_charge": {"+1": {"guest": -1.18, "atom_that_it_replaces": -1.15, "nearest_neighbours": [{"element": "In", "count": 3, "mean_charge": 0.93, "in_the_perfect_crystal": 0.84}, {"element": "Al", "count": 1, "mean_charge": 2.12, "in_the_perfect_crystal": 2.08}]}}}, "second_code": {"method": "Our DFT code repeated the stable states in r²SCAN+rVV10 as single points on VASP's structures and spins, with its own PAW files and its own energies of the elements. It then searched each for a lower electronic state, with the spin free and the atoms held. The structures, the band edges, any change in a larger supercell and any hydrogen-like estimate are taken from the first calculation, so those aren't checked.", "formation_energy_from_the_elements_in_mid_gap": {"VASP_eV": -0.73, "dft_eV": -0.77, "difference_as_percent": -5.6}, "search_by_charge": {"+1": "It found no state more than 0.05 eV lower."}}}, "HSE06": {"method": {"name": "HSE06 supercell at one k-point, with the atoms relaxed from where r²SCAN+rVV10 left them after a search in PBEsol, and corrected for its size, with r²SCAN+rVV10's changes of energy in a larger supercell of 96 atoms at four k-points", "program": "Our DFT code, after the semilocal runs in VASP 6.6.1, with our own scripts for the search, the relaxations and the size correction", "known_error": "As it's run here, 19 levels of single donors were 0.10 eV from measured ones on average, or 32% of their mean depth. It gave no value for 1 more, which may be the harder ones. The tests of the method as it's run here weren't blind: the calculation, and our rules for which values count, were refined after results on those cases had been seen, though nothing was fitted to them. With an earlier build of VASP, no larger supercell and the atoms held, a blind test missed our pass mark on 20 donors, whose depths were 0.13 eV from measured ones on average (59% of the mean depth)."}, "values": {"host_band_gap_eV": 1.04, "stable_charges": [1, 0], "transition_levels": [{"charges": "+1/0", "rests_on": "a hydrogen-like model with r²SCAN's band mass", "above_valence_band_eV": 1.04, "below_conduction_band_eV": 0.0, "kind": "shallow donor"}]}}, "DD-RSH-CAM": {"method": {"name": "DD-RSH-CAM supercell at one k-point, with the atoms relaxed from where r²SCAN+rVV10 left them after a search in PBEsol, and corrected for its size, with r²SCAN+rVV10's changes of energy in a larger supercell of 96 atoms at four k-points", "program": "Our DFT code, after the semilocal runs in VASP 6.6.1, with our own scripts for the search, the relaxations and the size correction", "known_error": "As it's run here, 20 levels of single donors were 0.15 eV from measured ones on average, or 50% of their mean depth, and mostly too deep. The tests of the method as it's run here weren't blind: the calculation, and our rules for which values count, were refined after results on those cases had been seen, though nothing was fitted to them. With an earlier build of VASP, no larger supercell and the atoms held, a blind test missed our pass mark on 17 donors, whose depths were 0.19 eV from measured ones on average (79% of the mean depth)."}, "values": {"host_band_gap_eV": 1.15, "stable_charges": [1, 0], "transition_levels": [{"charges": "+1/0", "rests_on": "a hydrogen-like model with r²SCAN's band mass", "above_valence_band_eV": 1.15, "below_conduction_band_eV": 0.0, "kind": "shallow donor"}]}}}, "agreement": "The functionals r²SCAN+rVV10, HSE06 and DD-RSH-CAM agree that this defect can turn positive (a donor level), and that it is stable at a charge of +1 and 0. A level counts here however deep it is, and needn't dope the crystal. The one level that can be compared is (+1/0): r²SCAN+rVV10, HSE06 and DD-RSH-CAM make it shallow by the same hydrogen-like model, and differ by 1% of the gap. These results aren't independent: the hybrids start from r²SCAN+rVV10's structures and spins, or from each other's, and try no other charge, and r²SCAN+rVV10 takes HSE06's band edges.", "formation_energy_from_the_elements_in_mid_gap": {"about": "The guest comes from its element at 0 K, and any atom that it replaces returns to its own, so no compound limits their chemical potentials. The Fermi level is in the middle of HSE06's gap, and each method has its own lowest charge there. The elements have r²SCAN's structures and magnetic orders in each method, but for weak moments and moves worth under 0.05 eV, and any change that r²SCAN found in a larger supercell is added in each. Unless it's noted otherwise, the r²SCAN and rev-vdW-DF2 values are VASP's, shifted by our DFT code's difference from it on single points in r²SCAN. The HSE06 value comes from the same code and supercells as its levels, with no dispersion forces. The rev-vdW-DF2 value comes from single points in VASP on r²SCAN's structures and spins, at each charge within 0.5 eV of the lowest in r²SCAN. HSE06's and rev-vdW-DF2's formation energies haven't been checked against measurements.", "r²SCAN+rVV10": {"program": "VASP, shifted towards our DFT code", "charge": 1, "energy_eV": -0.77}, "HSE06": {"program": "our DFT code", "charge": 1, "energy_eV": -0.74, "by_charge_with_fermi_level_at_valence_band_top_eV": {"+1": -1.26}}, "rev-vdW-DF2": {"program": "VASP, shifted towards our DFT code", "charge": 1, "energy_eV": -0.85}, "agreement": {"on_the_sign": "they agree", "spread_eV": 0.11, "spread_as_percent_of_the_mean_size": 14}}, "explaining_quantities": {"about": "These are for the first supercell, and the charges that came out stable, except those whose energy is only an estimate. Each functional relaxes from the last one's structure, and stops once it's predicted to gain under 8 meV more (16 in r²SCAN, after its first step), so distances may be a few hundredths of an Å off its own minimum, or still the last one's. One k-point can split bonds that should be equal, by as much as 6% for a soft centre in a narrow gap, and so a splitting of that size doesn't show a real distortion. A guest's move off its site may be false too. Orbitals are Kohn–Sham ones at the supercell's one k-point, which misses the band edges, and count from that functional's own valence-band top with no correction for the cell's charge, so they aren't transition levels. The nearest atoms needn't all be bonded.", "host_band_edges_on_r²SCAN+rVV10's_structure_with_the_mean_potentials_aligned": {"r²SCAN+rVV10": {"valence_band_top_eV": 0.0, "conduction_band_bottom_eV": 0.74}, "HSE06": {"valence_band_top_eV": -0.17, "conduction_band_bottom_eV": 0.87}}, "host_static_permittivity_in_r²SCAN_principal_values": [13.6, 13.6, 13.6], "r²SCAN+rVV10": {"moments_and_shares": "within VASP's atomic spheres", "nearest_atoms_of_the_replaced_atom_Å": {"Al": [2.48], "In": [2.62, 2.62, 2.62]}, "by_charge": {"+1": {"no_atom_moved_in_this_functional": true, "nearest_atoms_Å": {"Al": [2.42], "In": [2.66, 2.66, 2.67]}, "guest_off_its_site_Å": 0.01, "largest_move_of_a_host_atom_Å": 0.05, "the_cell's_moment_μB": 0, "highest_filled_orbital": {"eV": -0.52, "percent_on_the_guest": 0}, "lowest_empty_orbital": {"eV": 1.88, "percent_on_the_guest": 7}}}}, "HSE06": {"moments_and_shares": "Hirshfeld's and Voronoi's, in our DFT code", "nearest_atoms_of_the_replaced_atom_Å": {"Al": [2.48], "In": [2.62, 2.62, 2.62]}, "by_charge": {"+1": {"no_atom_moved_in_this_functional": true, "nearest_atoms_Å": {"Al": [2.42], "In": [2.66, 2.66, 2.67]}, "guest_off_its_site_Å": 0.01, "largest_move_of_a_host_atom_Å": 0.05, "the_cell's_moment_μB": 0, "highest_filled_orbital": {"eV": -0.57, "percent_on_the_guest": 0}, "lowest_empty_orbital": {"eV": 2.25, "percent_on_the_guest": 7}}}}, "DD-RSH-CAM": {"moments_and_shares": "Hirshfeld's and Voronoi's, in our DFT code", "nearest_atoms_of_the_replaced_atom_Å": {"Al": [2.48], "In": [2.62, 2.62, 2.62]}, "by_charge": {"+1": {"no_atom_moved_in_this_functional": true, "nearest_atoms_Å": {"Al": [2.42], "In": [2.66, 2.66, 2.67]}, "guest_off_its_site_Å": 0.01, "largest_move_of_a_host_atom_Å": 0.05, "the_cell's_moment_μB": 0, "highest_filled_orbital": {"eV": -0.56, "percent_on_the_guest": 0}, "lowest_empty_orbital": {"eV": 2.29, "percent_on_the_guest": 7}}}}}, "structure": {"host": {"relaxed_in": "r²SCAN+rVV10", "relaxed_by": "our DFT code", "cell": {"a": 5.973}, "sites": [["In", "3c", 0, 0.5, 0.5], ["Al", "1a", 0, 0, 0], ["As", "4e", 0.2392, 0.2392, 0.2392]], "starting_structure": "an ordered model of a disordered alloy, made by putting other elements into a structure from the Materials Project or the Crystallography Open Database and relaxing it with the learned potential PET-OMat"}, "defect_in_r²SCAN+rVV10": {"supercell_vectors_Å": [[-5.973, -5.973, 5.973], [-5.973, 5.973, 5.973], [-5.973, 0.0, -11.945]], "the_16_nearest_atoms_from_the_guest_by_charge_Å": {"+1": [["Al", -1.4, -1.4, -1.39], ["In", 1.58, 1.56, -1.46], ["In", -1.46, 1.57, 1.58], ["In", 1.59, -1.46, 1.57], ["As", 0.01, -2.83, -2.83], ["As", -2.83, 0.0, -2.83], ["As", -2.83, -2.84, 0.01], ["As", -0.02, 3.09, -2.85], ["As", -2.85, 3.08, -0.03], ["As", -0.01, -2.85, 3.1], ["As", 3.11, -2.85, -0.03], ["As", -2.85, -0.03, 3.11], ["As", 3.1, -0.03, -2.87], ["As", 0.02, 3.09, 3.1], ["As", 3.11, 3.09, 0.02], ["As", 3.11, 0.02, 3.1]]}}}, "notes": {"on all the methods": ["Charges from +1 to −3 were calculated, in a supercell of 48 atoms whose images lie 10.3 Å apart. There, at one mean-value k-point, away from Γ, VASP relaxed 34 defect structures with PBEsol, and then, with r²SCAN+rVV10, the best at each charge that the defect held. A relaxation stops, often at its first step in the second functional, once it is predicted to gain under 4 meV more in the first or 8 meV in the second (16 after its first step), and that gain is counted. One that runs out of steps may have up to 50 meV left. The size correction (after Kumagai and Oba) uses a static permittivity of 13.6. Of the structures in PBEsol, 12 began from random distortions, at a charge of +1. Where PBEsol left other forms near the best there, the lowest few were relaxed in r²SCAN+rVV10 too. Last, one in PBEsol began from the best structure of a nearby charge. That stage found no clearly lower state that is counted. Since the first supercell's size can decide between close structures, one more of them, at a charge of +1, was relaxed in r²SCAN+rVV10 in a larger one too. No clearly lower state came of that.", "At a charge of +1, it has 1 Al at 2.42 Å and 3 In at 2.66 Å, where As had 1 Al at 2.47 Å and 3 In at 2.63 Å.", "Only the nearest neighbours are listed, so longer bonds may be left out.", "Every value leaves out spin–orbit coupling, which in r²SCAN+rVV10 narrows the host's gap by 0.10 eV (14%).", "The host was relaxed with its symmetry kept. On a coarser k-mesh that both codes took, VASP's gap with the supercell's PAW files differs from our DFT code's in HSE06 by −0.013 eV (−1.3%), and in DD-RSH-CAM by −0.074 eV (−6.4%). The conduction-band bottom is set by our DFT code's gap, so depths below it from VASP's cells would change by as much against VASP's own.", "DD-RSH-CAM's share of exact exchange comes from the electronic permittivity in r²SCAN, and wasn't made self-consistent. Fitted to the screening in the random-phase approximation on r²SCAN's bands, its inverse range is 1.17 Å⁻¹.", "The search can still miss a lower structure. In 91 settled defects of a random sample, twelve further random starting structures at each charge that they held lowered the least energy at some Fermi level by over 0.1 eV in 11, in r²SCAN's first supercell. The median of those falls was 0.4 eV (17% of the gap), and the largest 1.9 eV. Counting unstable charges too, 27 of 424 states fell by over 0.1 eV. This record's values include no such further random structures.", "To scale any error here, 0.1 eV is 9.6% of this crystal's gap in HSE06. The tests and other runs of ours that the methods' notes cite mostly used earlier builds of the programs."], "on r²SCAN+rVV10": ["Aligned by the mean electrostatic potential, HSE06's valence-band top lies 0.17 eV below r²SCAN+rVV10's, and its conduction-band bottom 0.13 eV above r²SCAN+rVV10's, whose gap is 0.74 eV with the supercell's settings. Unless it is said below, a deep level stays put while those edges move, so its depth changes by that edge's shift.", "With r²SCAN+rVV10, VASP also relaxed the states that are stable or nearly so in a larger supercell, of 96 atoms whose images lie 14.6 Å apart, and corrected them likewise. That changed their energies by −0.02 eV at +1. In that cell they and the perfect crystal were last relaxed with four k-points in place of one, which by itself changed their energies by up to 0.02 eV. The results include those changes, while the structures are the first cell's. Any other charge takes the change of the nearest one that was repeated. Counting from the valence-band top, the first cell alone gave (+1/0) shallow, under 0.01 eV from the conduction-band bottom by a hydrogen-like model.", "The level (+1/0) is shallow: no deeper state of its electron was found by a search that began in PBEsol, and a hydrogen-like model with a calculated band mass of 0.076 free-electron masses binds it by under 0.01 eV.", "These energies put the crystal 8 meV per atom above its competing phases of other formulas, which is within the functional's error, so it is taken as level with them, which narrows the chemical potentials' range or fixes them.", "With the Fermi level at the valence-band top, the formation energy is 3.16 eV at a charge of −1, 5.33 eV at −2 and 7.16 eV at −3. By these runs those charges are never stable, and in a larger cell the defect may not keep them.", "With the Fermi level less than 0.24 eV above the valence-band top its energy is below zero, so it would form until it had pushed the Fermi level back.", "The chemical potentials rest on energies at 0 K in r²SCAN+rVV10, by our DFT code, of the elements, the host and any competing phases, each relaxed within its symmetry and searched for lower magnetic states in small cells. Those phases were picked from lists of known and predicted crystals by earlier calculations and learned potentials' estimates, so one may have been missed. Unmeasured cells that seem to be only the host with a little of the guest weren't counted."], "on HSE06": ["Our DFT code then relaxed the perfect cell and five of the defect's structures in HSE06, on the same lattice but without dispersion forces. The perfect cell's atoms hardly moved. The valence-band top and the gap of 1.04 eV are HSE06's by our DFT code for the crystal's own cell, whose atoms were relaxed likewise, but on a k-mesh and with its symmetry kept. That hardly changed the gap.", "At each structure's end our DFT code searched for a lower electronic state, with the net spin free. The atoms were held in that search, so it can miss a state that is lower only once they have moved. For the states that count it found none more than 0.03 eV lower.", "With r²SCAN+rVV10, VASP also relaxed the states that are stable or nearly so in a larger supercell, of 96 atoms whose images lie 14.6 Å apart, and corrected them likewise. That changed their energies by −0.02 eV at +1. In that cell they and the perfect crystal were last relaxed with four k-points in place of one, which by itself changed their energies by up to 0.02 eV. HSE06 wasn't run in that cell, and its energies at those charges are given the same changes. Any other charge takes the change of the nearest one that was repeated.", "As the Fermi level rises through the gap, the defect's charge goes from +1 to 0. (+1/0) is shallow: no deeper state of its electron was found, and a hydrogen-like model with a calculated band mass of 0.076 free-electron masses binds it by under 0.01 eV. No negative state was found to be stable in the gap.", "Counting from the valence-band top, the study from r²SCAN+rVV10's energies, in the same gap, has (+1/0) shallow, under 0.01 eV from the conduction-band bottom by a hydrogen-like model.", "The defect's own relaxation in HSE06 gained 0.00 eV at +1, 0.01 eV at 0, 0.01 eV at −1, 0.01 eV at −2 and 0.01 eV at −3.", "A shallow level's depth isn't the hybrid's own, since the model takes the mass and permittivity that the study in r²SCAN used."], "on DD-RSH-CAM": ["Our DFT code then relaxed the perfect cell and five of the defect's structures in DD-RSH-CAM, on the same lattice but without dispersion forces. The perfect cell's atoms hardly moved. The valence-band top and the gap of 1.15 eV are DD-RSH-CAM's by our DFT code for the crystal's own cell, whose atoms were relaxed likewise, but on a k-mesh and with its symmetry kept. That hardly changed the gap. DD-RSH-CAM's share of exact exchange falls from 100% at short range to 9% at long range, which is the inverse of the crystal's electronic permittivity, and is half way between at 0.4 Å.", "At each structure's end our DFT code searched for a lower electronic state, with the net spin free. The atoms were held in that search, so it can miss a state that is lower only once they have moved. For the states that count it found none more than 0.03 eV lower.", "With r²SCAN+rVV10, VASP also relaxed the states that are stable or nearly so in a larger supercell, of 96 atoms whose images lie 14.6 Å apart, and corrected them likewise. That changed their energies by −0.02 eV at +1. In that cell they and the perfect crystal were last relaxed with four k-points in place of one, which by itself changed their energies by up to 0.02 eV. DD-RSH-CAM wasn't run in that cell, and its energies at those charges are given the same changes. Any other charge takes the change of the nearest one that was repeated.", "As the Fermi level rises through the gap, the defect's charge goes from +1 to 0. (+1/0) is shallow: no deeper state of its electron was found, and a hydrogen-like model with a calculated band mass of 0.076 free-electron masses binds it by under 0.01 eV. No negative state was found to be stable in the gap.", "Counting from the valence-band top, the study from r²SCAN+rVV10's energies, in HSE06's gap of 1.0 eV, has (+1/0) shallow, under 0.01 eV from the conduction-band bottom by a hydrogen-like model.", "The defect's own relaxation in DD-RSH-CAM gained 0.00 eV at +1, 0.01 eV at 0, 0.01 eV at −1, 0.01 eV at −2 and 0.01 eV at −3.", "A shallow level's depth isn't the hybrid's own, since the model takes the mass and permittivity that the study in r²SCAN used."]}, "run_times": ["HSE06 single point, with a search for lower states, in our DFT code (48 atoms): 138 s on 8 vCPUs (AMD EPYC).", "HSE06 relaxation, with a search for lower states, in our DFT code, 6 runs (48 atoms): 60 to 637 s each on 8 vCPUs (AMD EPYC, Intel Xeon).", "HSE06 band edges of the host in our DFT code (8 atoms): 7 s on 16 vCPUs (AMD EPYC).", "HSE06 relaxation of the host's own cell in our DFT code (8 atoms): 22 s on 8 vCPUs (Intel Xeon).", "HSE06 band edges of the host in our DFT code (8 atoms): 18 s on 8 vCPUs (AMD EPYC).", "DD-RSH-CAM single point, with a search for lower states, in our DFT code (48 atoms): 179 s on 8 vCPUs (AMD EPYC).", "DD-RSH-CAM relaxation, with a search for lower states, in our DFT code, 6 runs (48 atoms): 82 to 914 s each on 8 vCPUs (AMD EPYC, Intel Xeon).", "DD-RSH-CAM band edges of the host in our DFT code (8 atoms): 8 s on 16 vCPUs (AMD EPYC).", "DD-RSH-CAM relaxation of the host's own cell in our DFT code (8 atoms): 57 s on 8 vCPUs (Intel Xeon).", "DD-RSH-CAM band edges of the host in our DFT code (8 atoms): 63 s on 8 vCPUs (Intel Xeon).", "HSE06 single point of a reference in our DFT code, 2 runs (2 to 32 atoms): 28 to 44 s each on 8 vCPUs (AMD EPYC).", "r²SCAN+rVV10 single point, with a search for lower states, in our DFT code, 2 runs (48 atoms): 31 to 113 s each on 8 vCPUs (AMD EPYC, Intel Xeon).", "r²SCAN+rVV10 single point of a reference in our DFT code, 2 runs (2 to 32 atoms): 6 to 8 s each on 8 vCPUs (AMD EPYC, Intel Xeon)."]}